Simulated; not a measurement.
{"formula": "Ru3PtAl4", "space_group": "R-3m", "property": "relaxed structure and formation energy", "method": {"name": "r²SCAN", "program": "dft", "known_error": "On alloys and other crystals with few anions or none in our tests, it missed measured formation enthalpies by 0.05 eV per atom and volumes by 1.5% on average. Its competing phases and elements may have used any of our builds. Put on one zero, their energies agreed within 0.13 meV per atom in nine of ten, but about one magnetic run in fifty ended in another state."}, "notes": ["A learned potential took the relaxation's first steps, and DFT finished it. No distortion of lower symmetry was looked for, except any that an order of spins or orbitals brings, so the crystal may be unstable against one.", "The values with spin–orbit coupling rest on a further run, with no atom moved. All the others leave it out.", "The hull is built from a list of measured and predicted phases of these elements, in the same method. Most of those were relaxed by a learned potential and then loosely by DFT, which in a few left the potential's cell as it was.", "In our tests the cohesive energies of 22 transition metals missed by 0.4 eV per atom on average, and a compound carries its elements' errors in proportion.", "The states at the Fermi level are averaged over about 0.1 eV.", "A label such as Ru1 counts that element's sites, in the structure's order.", "The formation energy is relative to hcp Ru, fcc Pt and fcc Al."], "caution": "Some of these results are doubtful; see the notes after them.", "values": {"formation_energy_eV_per_atom": -0.906, "energy_above_hull_meV_per_atom": 0, "cohesive_energy_eV_per_atom": 5.77, "band_gap_eV": 0.0, "states_at_fermi_level_per_eV_per_atom": 0.27, "unenhanced_sommerfeld_coefficient_mJ_per_K2_per_mol_of_atoms": 0.64, "density_g_per_cm3": 9.41, "volume_Å3_per_atom": 13.37, "magnetic_order": "none", "formation_energy_with_spin_orbit_eV_per_atom": -0.898, "band_gap_with_spin_orbit_eV": 0.0, "states_at_fermi_level_with_spin_orbit_per_eV_per_atom": 0.28, "dimensions_of_bonding": 3, "is_polar": false, "nearest_neighbours_Å": {"Ru–Al": 2.53, "Pt–Al": 2.61}, "neighbours": {"Ru1": "8 Al (2 at 2.53 and 6 at 2.57 Å) and 6 Ru at 3.02 Å", "Ru2": "8 Al at 2.55 to 2.63 Å, 3 Pt at 2.96 Å and 3 Ru at 3.02 Å", "Pt": "8 Al (6 at 2.61 and 2 at 2.66 Å) and 6 Ru at 2.96 Å", "Al1": "5 Ru (1 at 2.53, 3 at 2.55 and 1 at 2.60 Å), 3 Pt at 2.61 Å and 6 Al (3 at 2.99 and 3 at 3.07 Å)", "Al2": "7 Ru (3 at 2.57, 1 at 2.58 and 3 at 2.63 Å), 1 Pt at 2.66 Å and 6 Al (3 at 2.92 and 3 at 2.99 Å)"}, "lowest_mixture_of_other_formulas": [{"formula": "Ru5PtAl6", "space_group": "Immm", "share_of_atoms": 0.5, "formation_energy_eV_per_atom": -0.838, "structure_is_from": "Alexandria"}, {"formula": "Ru2PtAl3", "space_group": "Cmmm", "share_of_atoms": 0.5, "formation_energy_eV_per_atom": -0.948, "structure_is_by_analogy": true}], "energy_above_that_mixture_meV_per_atom": -13}, "structure": {"cell": {"a": 4.227, "c": 20.742}, "sites": [["Ru", "3a", 0, 0, 0], ["Ru", "6c", 0, 0, 0.2474], ["Pt", "3b", 0, 0, 0.5], ["Al", "6c", 0, 0, 0.1218], ["Al", "6c", 0, 0, 0.3719]], "relaxed_in": "r²SCAN", "before_relaxation": {"source": "a guess, made by putting other elements into another crystal's structure, and relaxing or resizing it with learned potentials", "space_group": "R-3m", "cell": {"a": 4.232, "c": 20.735}, "sites": [["Ru", "3a", 0, 0, 0], ["Ru", "6c", 0, 0, 0.2472], ["Pt", "3b", 0, 0, 0.5], ["Al", "6c", 0, 0, 0.1218], ["Al", "6c", 0, 0, 0.372]]}}, "notes_on_the_results": {"notes": ["Learned potentials relaxed some other structures of this formula and put them higher, and DFT didn't calculate them, so one may still be lower. The nearest is in space group Pmmm, and is estimated to lie about 25 meV per atom higher.", "The relaxed crystal is itself among the listed phases, one built by analogy with a form of Sc₄Ru₃Pt.", "No lower state came from starting with parallel spins."]}, "run_times": {"relaxation_and_ground_state": ["The learned potential PET-MAD, first guess at the structure, which DFT may not use (8 atoms): 10 s on 4 vCPUs (AMD EPYC).", "r²SCAN single point, 5 runs (8 atoms): from 7 s (338 k-points, light settings) to 13 s (864 k-points) on 4 vCPUs (AMD EPYC), summing to 49 s.", "r²SCAN relaxation (8 atoms, 392 k-points, 5 steps): 12 s on 4 vCPUs (AMD EPYC).", "r²SCAN single point with band energies (8 atoms, 500 k-points, bands at 213 k-points): 5 s on 16 vCPUs (AMD EPYC).", "r²SCAN single point with density of states (8 atoms, 196 k-points, 1,568-point k-mesh for the density of states): 10 s on 4 vCPUs (AMD EPYC).", "r²SCAN+SOC single point with density of states (8 atoms, 196 k-points, 1,568-point k-mesh for the density of states): 11 s on 16 vCPUs (AMD EPYC).", "Together these used 9.7 vCPU-minutes."]}}